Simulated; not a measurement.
{"formula": "CsTaS3", "space_group": "Pnma", "property": "orbital make-up of the electronic states", "method": {"name": "r²SCAN+rVV10, with Löwdin's projections of the states", "program": "our DFT code", "known_error": "In our tests on 61 crystals, our DFT code and VASP agreed within 0.05 eV on a centre and 1 point on a share nine times in ten, but another choice of orbitals often changes a share by 10 to 60% of itself, and typically moves a centre by 0.1 eV, or by 0.3 for an early metal's d and 0.7 for a metal's p."}, "notes": ["Our DFT code projects the states on free atoms' orbitals, made orthogonal by Löwdin's method, and our own script averages over energy, so counts and shares are approximate.", "A shell's centre is the mean energy of the middle 80% of its filled states, over all its element's atoms, and its marks are the means around their 10% and 90% points. Its count includes its share of the bonds, so a formally empty shell has one too.", "Energies are from the valence-band top, and states are counted down to −17 eV. A shell may have gaps between its marks, so its centre is a mean and needn't be a level. Weight in a distant band can pull a mark far out, and the centre too.", "The shares of the highest filled and the lowest empty state are means over any states that are degenerate with them. Those within 0.3 eV can differ, since a flatter band nearby can outweigh that state.", "The rest of the states lies in shells that aren't named, such as most elements' outer s, or in no orbital, as between the atoms. Most metals' empty p shells aren't projected on, so their neighbours' counts and shares take in part of that weight.", "The empty d shell of Cs isn't projected on, so the other atoms' shares take in part of that weight.", "These states are calculated without spin–orbit coupling, which would split Cs 5p and Ta 5d.", "The remaining notes are on the crystal's structure and ground state.", "The gap in r²SCAN+rVV10 is typically 20 to 30% too narrow, by our tests."], "values": {"filled_shells": {"Cs 5p": {"electrons_per_atom": 6.0, "centre_eV": -7.24, "lower_mark_eV": -7.4, "upper_mark_eV": -6.9}, "Ta 5d": {"electrons_per_atom": 3.6, "centre_eV": null, "lower_mark_eV": null, "upper_mark_eV": -1.5}, "S 3p": {"electrons_per_atom": 4.6, "centre_eV": -1.96, "lower_mark_eV": -3.7, "upper_mark_eV": -0.4}}, "shares_within_0.3_eV_of_the_valence_band_top_percent": {"S 3p": 97, "Ta 5d": 1, "the rest": 2}, "shares_within_0.3_eV_of_the_conduction_band_bottom_percent": {"Ta 5d": 59, "S 3p": 33, "the rest": 8}, "shares_of_the_highest_filled_state_percent": {"S 3p": 98, "the rest": 1}, "shares_of_the_lowest_empty_state_percent": {"Ta 5d": 56, "S 3p": 36, "the rest": 8}}, "structure": {"cell": {"a": 6.167, "b": 7.209, "c": 12.965}, "sites": [["Cs", "4c", 0.1979, 0.25, 0.0754], ["Ta", "4c", 0.0369, 0.25, 0.7111], ["S", "4c", 0.1968, 0.25, 0.5586], ["S", "8d", 0.2402, 0.0224, 0.8033]], "relaxed_in": "r²SCAN+rVV10", "starting_structure": "a calculated one from the Alexandria database"}, "ground_state": {"method": "r²SCAN+rVV10", "program": "our DFT code", "energy_above_hull_meV_per_atom": 0, "magnetic_order": "none"}, "notes_on_the_results": {"notes": ["Part of Ta 5d lies far down, among the s bands, which pull its lower mark down to −9.7 eV, and can pull its centre too, which comes out at −3.26 eV, so neither is given as a value.", "The highest energy at which Cs 5p holds most of the states is −7.13 eV, and the next band begins 2.65 eV above that.", "The remaining notes are on the crystal's structure and ground state.", "The crystal's relaxation began in space group P2_1/c with 20 atoms in the primitive cell, and ended within 0.03 Å of the higher symmetry of space group Pnma."]}, "run_times": {"this_property": ["Our DFT code, r²SCAN+rVV10 single point with density of states (20 atoms, 48 k-points, 360-point k-mesh for the density of states): 76 s on 16 vCPUs (Intel Xeon)."]}}